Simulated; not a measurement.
{"formula": "YZrFe4Si4", "space_group": "P4/mmm", "property": "plasma frequency and Fermi velocity", "method": {"name": "r²SCAN", "program": "The DFT code and BoltzTraP2 26.3.1", "known_error": "In our tests on 28 metals, its plasma frequencies missed the measured ones by 13% in the median and were mostly too high, most of all in the magnets Fe and FeSn, at 1.7 and 2.6 times the measured."}, "notes": ["BoltzTraP2 interpolated the bands from 2223 irreducible k-points. The sums over the Fermi surface are at 300 K, without spin–orbit coupling. The plasma frequency is Drude's, unscreened. All electrons are taken to have one mean free path λ, which isn't calculated. Correlations that make electrons heavier are left out.", "These are the figures of the magnetic order that is given, and can change much with that order.", "The remaining notes are on the crystal's structure and ground state.", "r²SCAN puts the magnetic metals Cr, Fe and Co too low in energy beside many of their compounds, so one that has been made can seem unstable, most of all where that element is among its competing phases.", "r²SCAN can give a metal moments that are too large, or that the real one lacks, and can choose the wrong order."], "structure": {"cell": {"a": 3.769, "c": 10.509}, "sites": [["Y", "1a", 0, 0, 0], ["Zr", "1d", 0.5, 0.5, 0.5], ["Fe", "4i", 0, 0.5, 0.2537], ["Si", "2g", 0, 0, 0.3901], ["Si", "2h", 0.5, 0.5, 0.1146]], "relaxed_in": "r²SCAN", "starting_structure": "a calculated one, made by putting other elements into a structure from the Materials Project or the Crystallography Open Database and relaxing it with the learned potential PET-OMat"}, "values": {"plasma_frequency_eV": 3.53, "rms_fermi_velocity_1e5_m_per_s": 4.51, "resistivity_times_mean_free_path_1e-16_ohm_m2": 19.7, "lowest_plasma_frequency_eV": 3.5, "highest_plasma_frequency_eV": 3.58, "resistivity_times_mean_free_path_along_best_axis_1e-16_ohm_m2": 19.5, "resistivity_times_mean_free_path_along_worst_axis_1e-16_ohm_m2": 20.0, "spin_polarisation_of_current_percent": 37}, "ground_state": {"method": "r²SCAN", "program": "dft", "energy_above_hull_meV_per_atom": 15, "magnetic_order": "ferromagnetic"}, "notes_on_the_results": {"notes": ["The plasma frequency is 3.50 eV in the ab plane and 3.58 along c, with a root mean square of 3.53.", "The resistivity times λ is 19.5 × 10⁻¹⁶ Ω m² in the ab plane and 20.0 along c, with a harmonic mean of 19.7.", "The mean plasma frequency is 2.92 eV for the majority spin and 1.98 eV for the minority spin, which add in squares. In these sums the two spins have 0.14 and 0.21 states per eV and atom, with root-mean-square velocities of 5.99 and 3.24 × 10⁵ m/s. With one relaxation time, the current's spin polarisation is 37%, in favour of the majority spin."]}, "run_times": {"this_property": ["r²SCAN single point with band energies, 13 runs (10 atoms, 588 k-points, spin-polarised): from 13 s (bands at 60 k-points) to 29 s (bands at 556 k-points) on 16 vCPUs (AMD EPYC), summing to 4.7 min.", "BoltzTraP2, band interpolation and Boltzmann transport, 5 runs (10 atoms): from 6 s (13 bands, 60 irreducible k-points) to 45 s (14 bands, 2,223 irreducible k-points) on 4 vCPUs (AMD EPYC), summing to 74 s.", "Together these used 80 vCPU-minutes."]}}